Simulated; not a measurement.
{"material": "amorphous Al₀.₆Y₀.₄O₁.₅ on GaN", "family": "amorphous insulators on GaN and silicon carbide", "design": {"channel": "GaN", "host": "Al", "guest": "Y", "share": 0.4, "nitrogen": 0}, "what": "one periodic stack of amorphous Al₀.₆Y₀.₄O₁.₅ and GaN(0001), with two interfaces", "formula": "Al29Ga120Y19H18N120O81", "method": "Quenched from the melt with the learned potential PET-MAD, and partly relaxed in r²SCAN with the channel's inner planes held. The barriers use this stack's line-up, HSE06 edges for the channel, and dielectric-dependent PBE0 edges for the vibrating glass. The channel is two mirrored halves, whose backs are capped with hydrogen and face each other across a gap.", "check_against_measurements": {"summary": "Barriers for holes were compared with 18 photoemission values from three groups, mostly of simple oxides on GaN. A change of insulator within one group's values was 0.63 eV off, against 1.03 eV for predicting no change, but among the metal oxides alone it was hardly better than predicting no change. Barriers for electrons failed the same check (1.6 eV off, no better than no change), and oxynitrides, the interface's own dipole and the other properties are unchecked.", "properties": {"barrier for holes": {"bar": "missed, with an error in a change of 0.63 eV, where 0.5 was allowed and predicting no change gives 1.03", "least_change_taken_as_resolved": "0.65 eV"}}, "failed": {"barrier for electrons": "an error in a change of 1.63 eV, against a bar of 0.50 and 1.60 for predicting no change"}}, "known_limit": "Against 12 measured cases on GaN and SiC, ten of this method's conduction edges were within about 0.8 eV, as often high as low. MgO's was about 3 eV too low, and that of an oxide of Al and Ti 1.5 eV too high. So a change in the barrier for electrons between insulators was no better than predicting none.", "caveats": ["By our own rule, a cell is partly crystallised if its cations' strongest Bragg peak is over half a perfect crystal's. Glassy ones have 0.15 to 0.4 of it, and some lie between.", "The hybrid's gaps of these glasses can miss those of real films by about 2 eV either way. Silica's is 9.9 eV against a measured 8.9 (Afanas'ev and Stesmans, 2000), and MgO's barriers on GaN are 2.3 eV for holes and 0.1 for electrons, against a measured 1.2 and 2.8 (Supardan and colleagues, 2019)."], "against_photoemission": "This very pair wasn't compared. In the check's Al₂O₃ on GaN, the insulator's conduction edge over the channel's valence edge is 0.13 eV above the median of 3 series of measurements (whose values span 0.8 eV), and the barrier for holes is within 0.1 eV of the median of 2 series of measurements (whose values span 0.8 eV). In the check's Al₀.₆₄Ti₀.₃₆O₁.₆₈ on GaN, the insulator's conduction edge over the channel's valence edge is 1.55 eV above one group's measured value, and the barrier for holes is 0.66 eV above one group's measured value. This design may miss by another amount.", "quench_ps": 13.8, "partly_crystallised": false, "strongest_bragg_peak_of_the_cations": 0.308, "barriers_ev": {"electrons": 2.006, "holes": 1.473}, "r2scan_gap_at_one_k_point_ev": 2.075, "largest_force_left_ev_angstrom": 0.077, "structure_from_learned_potential": {"lattice_angstrom": [[9.567, 5.524, 0.0], [-9.567, 5.524, 0.0], [0.0, 0.0, 47.467]], "sites_fractional": [["Ga", 0.9994, 0.5007, 0.5927], ["Ga", 0.1612, 0.8354, 0.5907], ["Ga", 0.998, 0.0007, 0.5864], ["Ga", 0.1594, 0.3294, 0.5912], ["Ga", 0.3283, 0.663, 0.5909], ["Ga", 0.3316, 0.1746, 0.5934], ["Ga", 0.4996, 0.5012, 0.5911], ["Ga", 0.6648, 0.8345, 0.5902], ["Ga", 0.488, 0.9915, 0.5923], ["Ga", 0.6656, 0.3357, 0.5935], ["Ga", 0.83, 0.6648, 0.5897], ["Ga", 0.8274, 0.1654, 0.5909], ["N", 0.1629, 0.6674, 0.5775], ["N", 0.3298, 0.0051, 0.5787], ["N", 0.167, 0.1698, 0.5764], ["N", 0.3296, 0.4962, 0.5786], ["N", 0.4957, 0.8303, 0.5774], ["N", 0.5024, 0.3366, 0.5782], ["N", 0.6643, 0.667, 0.5772], ["N", 0.8283, 0.0004, 0.5761], ["N", 0.6576, 0.1634, 0.5799], ["N", 0.832, 0.4985, 0.5781], ["N", 0.995, 0.8304, 0.5765], ["N", 0.9944, 0.3332, 0.5776], ["Ga", 0.1658, 0.6663, 0.5366], ["Ga", 0.3331, 0.0013, 0.5371], ["Ga", 0.1684, 0.1683, 0.5359], ["Ga", 0.3329, 0.4993, 0.5368], ["Ga", 0.4993, 0.833, 0.5364], ["Ga", 0.5007, 0.3335, 0.5371], ["Ga", 0.6664, 0.6666, 0.5362], ["Ga", 0.832, 0.0001, 0.5356], ["Ga", 0.665, 0.1664, 0.5374], ["Ga", 0.8334, 0.4991, 0.5368], ["Ga", 0.9997, 0.8322, 0.5356], ["Ga", 0.9994, 0.3335, 0.5366], ["N", 0.0, 0.5, 0.5229], ["N", 0.1667, 0.8333, 0.5229], ["N", 0.0, 0.0, 0.5229], ["N", 0.1667, 0.3333, 0.5229], ["N", 0.3333, 0.6667, 0.5229], ["N", 0.3333, 0.1667, 0.5229], ["N", 0.5, 0.5, 0.5229], ["N", 0.6667, 0.8333, 0.5229], ["N", 0.5, 0.0, 0.5229], ["N", 0.6667, 0.3333, 0.5229], ["N", 0.8333, 0.6667, 0.5229], ["N", 0.8333, 0.1667, 0.5229], ["Ga", 0.0, 0.5, 0.4817], ["Ga", 0.1667, 0.8333, 0.4817], ["Ga", 0.0, 0.0, 0.4817], ["Ga", 0.1667, 0.3333, 0.4817], ["Ga", 0.3333, 0.6667, 0.4817], ["Ga", 0.3333, 0.1667, 0.4817], ["Ga", 0.5, 0.5, 0.4817], ["Ga", 0.6667, 0.8333, 0.4817], ["Ga", 0.5, 0.0, 0.4817], ["Ga", 0.6667, 0.3333, 0.4817], ["Ga", 0.8333, 0.6667, 0.4817], ["Ga", 0.8333, 0.1667, 0.4817], ["N", 0.1667, 0.6667, 0.4682], ["N", 0.3333, 1.0, 0.4682], ["N", 0.1667, 0.1667, 0.4682], ["N", 0.3333, 0.5, 0.4682], ["N", 0.5, 0.8333, 0.4682], ["N", 0.5, 0.3333, 0.4682], ["N", 0.6667, 0.6667, 0.4682], ["N", 0.8333, 1.0, 0.4682], ["N", 0.6667, 0.1667, 0.4682], ["N", 0.8333, 0.5, 0.4682], ["N", 0.0, 0.8333, 0.4682], ["N", 1.0, 0.3333, 0.4682], ["Ga", 0.1667, 0.6667, 0.427], ["Ga", 0.3333, 1.0, 0.427], ["Ga", 0.1667, 0.1667, 0.427], ["Ga", 0.3333, 0.5, 0.427], ["Ga", 0.5, 0.8333, 0.427], ["Ga", 0.5, 0.3333, 0.427], ["Ga", 0.6667, 0.6667, 0.427], ["Ga", 0.8333, 1.0, 0.427], ["Ga", 0.6667, 0.1667, 0.427], ["Ga", 0.8333, 0.5, 0.427], ["Ga", 0.0, 0.8333, 0.427], ["Ga", 1.0, 0.3333, 0.427], ["N", 0.0, 0.5, 0.4135], ["N", 0.1667, 0.8333, 0.4135], ["N", 0.0, 0.0, 0.4135], ["N", 0.1667, 0.3333, 0.4135], ["N", 0.3333, 0.6667, 0.4135], ["N", 0.3333, 0.1667, 0.4135], ["N", 0.5, 0.5, 0.4135], ["N", 0.6667, 0.8333, 0.4135], ["N", 0.5, 0.0, 0.4135], ["N", 0.6667, 0.3333, 0.4135], ["N", 0.8333, 0.6667, 0.4135], ["N", 0.8333, 0.1667, 0.4135], ["Ga", 0.0, 0.5, 0.3722], ["Ga", 0.1667, 0.8333, 0.3722], ["Ga", 0.0, 0.0, 0.3722], ["Ga", 0.1667, 0.3333, 0.3722], ["Ga", 0.3333, 0.6667, 0.3722], ["Ga", 0.3333, 0.1667, 0.3722], ["Ga", 0.5, 0.5, 0.3722], ["Ga", 0.6667, 0.8333, 0.3722], ["Ga", 0.5, 0.0, 0.3722], ["Ga", 0.6667, 0.3333, 0.3722], ["Ga", 0.8333, 0.6667, 0.3722], ["Ga", 0.8333, 0.1667, 0.3722], ["N", 0.1667, 0.6667, 0.3588], ["N", 0.3333, 1.0, 0.3588], ["N", 0.1667, 0.1667, 0.3588], ["N", 0.3333, 0.5, 0.3588], ["N", 0.5, 0.8333, 0.3588], ["N", 0.5, 0.3333, 0.3588], ["N", 0.6667, 0.6667, 0.3588], ["N", 0.8333, 1.0, 0.3588], ["N", 0.6667, 0.1667, 0.3588], ["N", 0.8333, 0.5, 0.3588], ["N", 0.0, 0.8333, 0.3588], ["N", 1.0, 0.3333, 0.3588], ["H", 0.3333, 1.0, 0.3373], ["H", 0.1667, 0.1667, 0.3373], ["H", 0.3333, 0.5, 0.3373], ["H", 0.5, 0.8333, 0.3373], ["H", 0.6667, 0.6667, 0.3373], ["H", 0.6667, 0.1667, 0.3373], ["H", 0.8333, 0.5, 0.3373], ["H", 0.0, 0.8333, 0.3373], ["H", 1.0, 0.3333, 0.3373], ["Ga", 0.007, 0.4973, 0.9992], ["Ga", 0.1789, 0.8345, 0.9981], ["Ga", 0.011, 0.0052, 0.0034], ["Ga", 0.1748, 0.3329, 0.002], ["Ga", 0.3425, 0.6678, 0.0007], ["Ga", 0.3373, 0.1665, 0.9998], ["Ga", 0.509, 0.5008, 0.0025], ["Ga", 0.6811, 0.8387, 0.9986], ["Ga", 0.5091, 0.0078, 0.9969], ["Ga", 0.6734, 0.3375, 0.001], ["Ga", 0.8392, 0.6645, 0.0], ["Ga", 0.8406, 0.1648, 0.0008], ["N", 0.1738, 0.6664, 0.0132], ["N", 0.3414, 0.0008, 0.0127], ["N", 0.1772, 0.1705, 0.016], ["N", 0.3418, 0.5026, 0.0144], ["N", 0.5106, 0.8392, 0.0107], ["N", 0.505, 0.332, 0.014], ["N", 0.6745, 0.6706, 0.0138], ["N", 0.8401, 0.0011, 0.0149], ["N", 0.6745, 0.1699, 0.0131], ["N", 0.8425, 0.5011, 0.0137], ["N", 0.0089, 0.8327, 0.012], ["N", 0.0061, 0.3318, 0.0134], ["Ga", 0.1673, 0.6667, 0.0543], ["Ga", 0.3344, 0.9999, 0.054], ["Ga", 0.1686, 0.1676, 0.0559], ["Ga", 0.3341, 0.5004, 0.0553], ["Ga", 0.5019, 0.8351, 0.0536], ["Ga", 0.5001, 0.3324, 0.055], ["Ga", 0.668, 0.6682, 0.0548], ["Ga", 0.8336, 0.0001, 0.0553], ["Ga", 0.667, 0.1665, 0.0543], ["Ga", 0.8347, 0.5002, 0.0547], ["Ga", 0.0015, 0.8326, 0.0542], ["Ga", 0.0003, 0.3332, 0.0547], ["N", 0.0, 0.5, 0.0682], ["N", 0.1667, 0.8333, 0.0682], ["N", 0.0, 0.0, 0.0682], ["N", 0.1667, 0.3333, 0.0682], ["N", 0.3333, 0.6667, 0.0682], ["N", 0.3333, 0.1667, 0.0682], ["N", 0.5, 0.5, 0.0682], ["N", 0.6667, 0.8333, 0.0682], ["N", 0.5, 0.0, 0.0682], ["N", 0.6667, 0.3333, 0.0682], ["N", 0.8333, 0.6667, 0.0682], ["N", 0.8333, 0.1667, 0.0682], ["Ga", 0.0, 0.5, 0.1094], ["Ga", 0.1667, 0.8333, 0.1094], ["Ga", 0.0, 0.0, 0.1094], ["Ga", 0.1667, 0.3333, 0.1094], ["Ga", 0.3333, 0.6667, 0.1094], ["Ga", 0.3333, 0.1667, 0.1094], ["Ga", 0.5, 0.5, 0.1094], ["Ga", 0.6667, 0.8333, 0.1094], ["Ga", 0.5, 0.0, 0.1094], ["Ga", 0.6667, 0.3333, 0.1094], ["Ga", 0.8333, 0.6667, 0.1094], ["Ga", 0.8333, 0.1667, 0.1094], ["N", 0.1667, 0.6667, 0.1229], ["N", 0.3333, 1.0, 0.1229], ["N", 0.1667, 0.1667, 0.1229], ["N", 0.3333, 0.5, 0.1229], ["N", 0.5, 0.8333, 0.1229], ["N", 0.5, 0.3333, 0.1229], ["N", 0.6667, 0.6667, 0.1229], ["N", 0.8333, 1.0, 0.1229], ["N", 0.6667, 0.1667, 0.1229], ["N", 0.8333, 0.5, 0.1229], ["N", 0.0, 0.8333, 0.1229], ["N", 1.0, 0.3333, 0.1229], ["Ga", 0.1667, 0.6667, 0.1641], ["Ga", 0.3333, 1.0, 0.1641], ["Ga", 0.1667, 0.1667, 0.1641], ["Ga", 0.3333, 0.5, 0.1641], ["Ga", 0.5, 0.8333, 0.1641], ["Ga", 0.5, 0.3333, 0.1641], ["Ga", 0.6667, 0.6667, 0.1641], ["Ga", 0.8333, 1.0, 0.1641], ["Ga", 0.6667, 0.1667, 0.1641], ["Ga", 0.8333, 0.5, 0.1641], ["Ga", 0.0, 0.8333, 0.1641], ["Ga", 1.0, 0.3333, 0.1641], ["N", 0.0, 0.5, 0.1776], ["N", 0.1667, 0.8333, 0.1776], ["N", 0.0, 0.0, 0.1776], ["N", 0.1667, 0.3333, 0.1776], ["N", 0.3333, 0.6667, 0.1776], ["N", 0.3333, 0.1667, 0.1776], ["N", 0.5, 0.5, 0.1776], ["N", 0.6667, 0.8333, 0.1776], ["N", 0.5, 0.0, 0.1776], ["N", 0.6667, 0.3333, 0.1776], ["N", 0.8333, 0.6667, 0.1776], ["N", 0.8333, 0.1667, 0.1776], ["Ga", 0.0, 0.5, 0.2189], ["Ga", 0.1667, 0.8333, 0.2189], ["Ga", 0.0, 0.0, 0.2189], ["Ga", 0.1667, 0.3333, 0.2189], ["Ga", 0.3333, 0.6667, 0.2189], ["Ga", 0.3333, 0.1667, 0.2189], ["Ga", 0.5, 0.5, 0.2189], ["Ga", 0.6667, 0.8333, 0.2189], ["Ga", 0.5, 0.0, 0.2189], ["Ga", 0.6667, 0.3333, 0.2189], ["Ga", 0.8333, 0.6667, 0.2189], ["Ga", 0.8333, 0.1667, 0.2189], ["N", 0.1667, 0.6667, 0.2323], ["N", 0.3333, 1.0, 0.2323], ["N", 0.1667, 0.1667, 0.2323], ["N", 0.3333, 0.5, 0.2323], ["N", 0.5, 0.8333, 0.2323], ["N", 0.5, 0.3333, 0.2323], ["N", 0.6667, 0.6667, 0.2323], ["N", 0.8333, 1.0, 0.2323], ["N", 0.6667, 0.1667, 0.2323], ["N", 0.8333, 0.5, 0.2323], ["N", 0.0, 0.8333, 0.2323], ["N", 1.0, 0.3333, 0.2323], ["H", 0.3333, 1.0, 0.2538], ["H", 0.1667, 0.1667, 0.2538], ["H", 0.3333, 0.5, 0.2538], ["H", 0.5, 0.8333, 0.2538], ["H", 0.6667, 0.6667, 0.2538], ["H", 0.6667, 0.1667, 0.2538], ["H", 0.8333, 0.5, 0.2538], ["H", 0.0, 0.8333, 0.2538], ["H", 1.0, 0.3333, 0.2538], ["Al", 0.6182, 0.291, 0.6665], ["O", 0.5737, 0.5787, 0.7271], ["Al", 0.0129, 0.375, 0.7844], ["O", 0.7629, 0.9295, 0.8138], ["O", 0.9597, 0.6652, 0.6733], ["Y", 0.6439, 0.9835, 0.6563], ["O", 0.1353, 0.1779, 0.7205], ["Y", 0.062, 0.0022, 0.8846], ["O", 0.7787, 0.5097, 0.8622], ["O", 0.3055, 0.148, 0.9619], ["O", 0.6772, 0.3463, 0.9615], ["Y", 0.3619, 0.3468, 0.7145], ["O", 0.8748, 0.9753, 0.8651], ["O", 0.0282, 0.0565, 0.9668], ["O", 0.0772, 0.5151, 0.7607], ["Al", 0.2206, 0.2442, 0.7848], ["O", 0.4278, 0.3899, 0.8671], ["O", 0.561, 0.8821, 0.697], ["O", 0.5193, 0.5265, 0.6312], ["O", 0.5557, 0.2195, 0.8407], ["O", 0.4939, 0.0884, 0.8943], ["O", 0.5631, 0.1187, 0.6743], ["Y", 0.1595, 0.4813, 0.6603], ["O", 0.7912, 0.2778, 0.9169], ["Al", 0.6977, 0.2013, 0.9478], ["O", 0.509, 0.4958, 0.963], ["O", 0.3428, 0.2938, 0.8144], ["O", 0.1589, 0.8373, 0.6298], ["Y", 0.6359, 0.5708, 0.8762], ["O", 0.3404, 0.3627, 0.7605], ["Al", 0.8599, 0.521, 0.6489], ["Y", 0.9229, 0.6067, 0.8268], ["Al", 0.2874, 0.3463, 0.8447], ["O", 0.1368, 0.1966, 0.856], ["O", 0.2924, 0.6494, 0.629], ["O", 0.6296, 0.9332, 0.7633], ["Al", 0.5461, 0.2336, 0.7469], ["O", 0.0064, 0.8454, 0.8271], ["O", 0.7818, 0.4153, 0.6825], ["Al", 0.3875, 0.3289, 0.902], ["O", 0.1423, 0.0548, 0.782], ["O", 0.5122, 0.3586, 0.6783], ["O", 0.1857, 0.883, 0.894], ["O", 0.3315, 0.6362, 0.9608], ["Al", 0.9815, 0.1428, 0.64], ["Y", 0.8849, 0.3881, 0.7253], ["O", 0.9953, 0.3459, 0.8705], ["O", 0.8051, 0.6377, 0.9617], ["O", 0.7406, 0.7342, 0.6781], ["O", 0.8354, 0.0742, 0.7248], ["O", 0.47, 0.8104, 0.8196], ["O", 0.8571, 0.2601, 0.7664], ["O", 0.1171, 0.3102, 0.6299], ["O", 0.8811, 0.8313, 0.7408], ["O", 0.3379, 0.4458, 0.915], ["Al", 0.173, 0.181, 0.9453], ["O", 0.9895, 0.4987, 0.632], ["O", 0.9121, 0.9069, 0.9211], ["O", 0.2416, 0.7356, 0.6774], ["O", 0.6784, 0.4074, 0.7384], ["Y", 0.9383, 0.1668, 0.8401], ["O", 0.0262, 0.1749, 0.9227], ["O", 0.7764, 0.5959, 0.7959], ["Al", 0.1085, 0.7428, 0.6976], ["Y", 0.1298, 0.9907, 0.7347], ["Y", 0.8563, 0.8128, 0.7877], ["Y", 0.3461, 0.02, 0.9286], ["Y", 0.6772, 0.2831, 0.8794], ["O", 0.5227, 0.26, 0.7819], ["O", 0.95, 0.07, 0.6736], ["Al", 0.5997, 0.8419, 0.7945], ["O", 0.3214, 0.018, 0.819], ["Y", 0.7631, 0.5868, 0.7073], ["O", 0.8231, 0.15, 0.9611], ["O", 0.2153, 0.8194, 0.9598], ["O", 0.1304, 0.9137, 0.6927], ["O", 0.0899, 0.7777, 0.782], ["O", 0.1013, 0.6387, 0.8555], ["O", 0.3641, 0.7779, 0.8723], ["O", 0.2275, 0.8169, 0.7312], ["O", 0.0043, 0.0121, 0.6244], ["O", 0.6792, 0.6281, 0.9188], ["O", 0.1556, 0.6129, 0.9127], ["Al", 0.0982, 0.484, 0.8476], ["O", 0.9885, 0.4343, 0.8175], ["Al", 0.1052, 0.6835, 0.7539], ["Y", 0.463, 0.9913, 0.8519], ["O", 0.6187, 0.1356, 0.7349], ["Al", 0.7927, 0.7632, 0.9401], ["Al", 0.9882, 0.1703, 0.7045], ["O", 0.5328, 0.056, 0.9583], ["Al", 0.7398, 0.0998, 0.7509], ["O", 0.3838, 0.1497, 0.7282], ["Al", 0.6717, 0.6788, 0.6438], ["Al", 0.1834, 0.6537, 0.9485], ["Al", 0.406, 0.3729, 0.6513], ["Al", 0.3586, 0.4967, 0.9493], ["O", 0.8163, 0.6576, 0.63], ["O", 0.015, 0.3425, 0.6972], ["O", 0.825, 0.1381, 0.6297], ["O", 0.306, 0.414, 0.6746], ["Al", 0.1542, 0.9275, 0.8046], ["O", 0.5617, 0.3697, 0.9115], ["O", 0.693, 0.366, 0.6326], ["Y", 0.0157, 0.3656, 0.9178], ["O", 0.2106, 0.343, 0.9634], ["Y", 0.4339, 0.9756, 0.7084], ["Y", 0.5735, 0.495, 0.7711], ["Y", 0.9914, 0.8701, 0.6573], ["Al", 0.4417, 0.2016, 0.8141], ["Al", 0.2859, 0.797, 0.6422], ["O", 0.6886, 0.0551, 0.8542], ["O", 0.7419, 0.8665, 0.9607], ["Al", 0.7092, 0.9056, 0.8504], ["O", 0.6669, 0.8224, 0.6293], ["O", 0.254, 0.1592, 0.9118], ["Al", 0.8907, 0.035, 0.9442], ["O", 0.6171, 0.7056, 0.7808], ["O", 0.4547, 0.9335, 0.6305], ["O", 0.3441, 0.2276, 0.6299], ["O", 0.0358, 0.5005, 0.961], ["O", 0.2748, 0.5087, 0.8435], ["Al", 0.6455, 0.4799, 0.943], ["Y", 0.6748, 0.8163, 0.7252], ["Al", 0.4142, 0.6907, 0.8482], ["O", 0.5861, 0.7272, 0.8583], ["O", 0.9791, 0.6217, 0.725], ["O", 0.0868, 0.2748, 0.7975], ["Al", 0.1953, 0.7336, 0.8851]]}, "structure_after_r2scan": {"lattice_angstrom": [[9.567, 5.524, 0.0], [-9.567, 5.524, 0.0], [0.0, 0.0, 47.467]], "sites_fractional": [["Ga", 0.9979, 0.4993, 0.5928], ["Ga", 0.1603, 0.834, 0.591], ["Ga", 0.9965, 0.999, 0.5869], ["Ga", 0.1578, 0.3272, 0.5915], ["Ga", 0.3271, 0.6607, 0.5906], ["Ga", 0.3298, 0.1729, 0.5927], ["Ga", 0.4982, 0.4989, 0.5911], ["Ga", 0.6635, 0.8324, 0.5899], ["Ga", 0.487, 0.9895, 0.5924], ["Ga", 0.6646, 0.3342, 0.5935], ["Ga", 0.8289, 0.663, 0.5898], ["Ga", 0.8267, 0.1641, 0.5907], ["N", 0.1617, 0.6662, 0.5774], ["N", 0.3288, 0.0033, 0.5787], ["N", 0.1644, 0.1677, 0.5763], ["N", 0.3282, 0.4937, 0.5785], ["N", 0.4945, 0.8284, 0.5772], ["N", 0.5017, 0.3351, 0.578], ["N", 0.6633, 0.665, 0.5771], ["N", 0.8273, 0.9988, 0.5761], ["N", 0.6566, 0.1619, 0.5798], ["N", 0.8309, 0.4972, 0.5781], ["N", 0.9941, 0.8293, 0.5767], ["N", 0.9937, 0.3323, 0.5777], ["Ga", 0.1654, 0.6663, 0.5367], ["Ga", 0.3331, 0.0012, 0.5372], ["Ga", 0.1678, 0.1681, 0.536], ["Ga", 0.3326, 0.4989, 0.5368], ["Ga", 0.4992, 0.8329, 0.5364], ["Ga", 0.5007, 0.3335, 0.537], ["Ga", 0.6662, 0.6664, 0.5362], ["Ga", 0.8321, 0.0001, 0.5357], ["Ga", 0.6648, 0.1662, 0.5375], ["Ga", 0.8332, 0.499, 0.5369], ["Ga", 0.9996, 0.8322, 0.5359], ["Ga", 0.9994, 0.3337, 0.5368], ["N", 0.0, 0.5, 0.5229], ["N", 0.1667, 0.8333, 0.5229], ["N", 0.0, 0.0, 0.5229], ["N", 0.1667, 0.3333, 0.5229], ["N", 0.3333, 0.6667, 0.5229], ["N", 0.3333, 0.1667, 0.5229], ["N", 0.5, 0.5, 0.5229], ["N", 0.6667, 0.8333, 0.5229], ["N", 0.5, 0.0, 0.5229], ["N", 0.6667, 0.3333, 0.5229], ["N", 0.8333, 0.6667, 0.5229], ["N", 0.8333, 0.1667, 0.5229], ["Ga", 0.0, 0.5, 0.4817], ["Ga", 0.1667, 0.8333, 0.4817], ["Ga", 0.0, 0.0, 0.4817], ["Ga", 0.1667, 0.3333, 0.4817], ["Ga", 0.3333, 0.6667, 0.4817], ["Ga", 0.3333, 0.1667, 0.4817], ["Ga", 0.5, 0.5, 0.4817], ["Ga", 0.6667, 0.8333, 0.4817], ["Ga", 0.5, 0.0, 0.4817], ["Ga", 0.6667, 0.3333, 0.4817], ["Ga", 0.8333, 0.6667, 0.4817], ["Ga", 0.8333, 0.1667, 0.4817], ["N", 0.1667, 0.6667, 0.4682], ["N", 0.3333, 1.0, 0.4682], ["N", 0.1667, 0.1667, 0.4682], ["N", 0.3333, 0.5, 0.4682], ["N", 0.5, 0.8333, 0.4682], ["N", 0.5, 0.3333, 0.4682], ["N", 0.6667, 0.6667, 0.4682], ["N", 0.8333, 1.0, 0.4682], ["N", 0.6667, 0.1667, 0.4682], ["N", 0.8333, 0.5, 0.4682], ["N", 0.0, 0.8333, 0.4682], ["N", 1.0, 0.3333, 0.4682], ["Ga", 0.1667, 0.6667, 0.427], ["Ga", 0.3333, 1.0, 0.427], ["Ga", 0.1667, 0.1667, 0.427], ["Ga", 0.3333, 0.5, 0.427], ["Ga", 0.5, 0.8333, 0.427], ["Ga", 0.5, 0.3333, 0.427], ["Ga", 0.6667, 0.6667, 0.427], ["Ga", 0.8333, 1.0, 0.427], ["Ga", 0.6667, 0.1667, 0.427], ["Ga", 0.8333, 0.5, 0.427], ["Ga", 0.0, 0.8333, 0.427], ["Ga", 1.0, 0.3333, 0.427], ["N", 0.0, 0.5, 0.4135], ["N", 0.1667, 0.8333, 0.4135], ["N", 0.0, 0.0, 0.4135], ["N", 0.1667, 0.3333, 0.4135], ["N", 0.3333, 0.6667, 0.4135], ["N", 0.3333, 0.1667, 0.4135], ["N", 0.5, 0.5, 0.4135], ["N", 0.6667, 0.8333, 0.4135], ["N", 0.5, 0.0, 0.4135], ["N", 0.6667, 0.3333, 0.4135], ["N", 0.8333, 0.6667, 0.4135], ["N", 0.8333, 0.1667, 0.4135], ["Ga", 0.0, 0.5, 0.3722], ["Ga", 0.1667, 0.8333, 0.3722], ["Ga", 0.0, 0.0, 0.3722], ["Ga", 0.1667, 0.3333, 0.3722], ["Ga", 0.3333, 0.6667, 0.3722], ["Ga", 0.3333, 0.1667, 0.3722], ["Ga", 0.5, 0.5, 0.3722], ["Ga", 0.6667, 0.8333, 0.3722], ["Ga", 0.5, 0.0, 0.3722], ["Ga", 0.6667, 0.3333, 0.3722], ["Ga", 0.8333, 0.6667, 0.3722], ["Ga", 0.8333, 0.1667, 0.3722], ["N", 0.1667, 0.6667, 0.3588], ["N", 0.3333, 1.0, 0.3588], ["N", 0.1667, 0.1667, 0.3588], ["N", 0.3333, 0.5, 0.3588], ["N", 0.5, 0.8333, 0.3588], ["N", 0.5, 0.3333, 0.3588], ["N", 0.6667, 0.6667, 0.3588], ["N", 0.8333, 1.0, 0.3588], ["N", 0.6667, 0.1667, 0.3588], ["N", 0.8333, 0.5, 0.3588], ["N", 0.0, 0.8333, 0.3588], ["N", 1.0, 0.3333, 0.3588], ["H", 0.3333, 1.0, 0.3373], ["H", 0.1667, 0.1667, 0.3373], ["H", 0.3333, 0.5, 0.3373], ["H", 0.5, 0.8333, 0.3373], ["H", 0.6667, 0.6667, 0.3373], ["H", 0.6667, 0.1667, 0.3373], ["H", 0.8333, 0.5, 0.3373], ["H", 0.0, 0.8333, 0.3373], ["H", 1.0, 0.3333, 0.3373], ["Ga", 0.0036, 0.4979, 0.9991], ["Ga", 0.1754, 0.8347, 0.9981], ["Ga", 0.007, 0.0053, 0.0032], ["Ga", 0.1711, 0.3331, 0.0022], ["Ga", 0.3386, 0.6682, 0.0006], ["Ga", 0.3333, 0.1662, 0.9996], ["Ga", 0.5047, 0.501, 0.0027], ["Ga", 0.6769, 0.8388, 0.999], ["Ga", 0.505, 0.0082, 0.9966], ["Ga", 0.6698, 0.3383, 0.0008], ["Ga", 0.8354, 0.6649, 0.9997], ["Ga", 0.8363, 0.1652, 0.0006], ["N", 0.1706, 0.6668, 0.0132], ["N", 0.3382, 0.0009, 0.0126], ["N", 0.1734, 0.1703, 0.0159], ["N", 0.3382, 0.5032, 0.0145], ["N", 0.5069, 0.8397, 0.0108], ["N", 0.5015, 0.3322, 0.0139], ["N", 0.6712, 0.6705, 0.0139], ["N", 0.8368, 0.0019, 0.0149], ["N", 0.6707, 0.1703, 0.013], ["N", 0.8393, 0.5017, 0.0135], ["N", 0.0056, 0.8331, 0.0118], ["N", 0.0025, 0.3321, 0.0134], ["Ga", 0.1668, 0.6668, 0.0543], ["Ga", 0.3342, 1.0, 0.0539], ["Ga", 0.1682, 0.1675, 0.0558], ["Ga", 0.3338, 0.5006, 0.0553], ["Ga", 0.5015, 0.8352, 0.0535], ["Ga", 0.4996, 0.3322, 0.0549], ["Ga", 0.6677, 0.668, 0.0548], ["Ga", 0.8332, 0.0003, 0.0553], ["Ga", 0.6666, 0.1667, 0.0543], ["Ga", 0.8344, 0.5003, 0.0546], ["Ga", 0.0012, 0.8326, 0.0541], ["Ga", 0.9999, 0.3332, 0.0547], ["N", 0.0, 0.5, 0.0682], ["N", 0.1667, 0.8333, 0.0682], ["N", 0.0, 0.0, 0.0682], ["N", 0.1667, 0.3333, 0.0682], ["N", 0.3333, 0.6667, 0.0682], ["N", 0.3333, 0.1667, 0.0682], ["N", 0.5, 0.5, 0.0682], ["N", 0.6667, 0.8333, 0.0682], ["N", 0.5, 0.0, 0.0682], ["N", 0.6667, 0.3333, 0.0682], ["N", 0.8333, 0.6667, 0.0682], ["N", 0.8333, 0.1667, 0.0682], ["Ga", 0.0, 0.5, 0.1094], ["Ga", 0.1667, 0.8333, 0.1094], ["Ga", 0.0, 0.0, 0.1094], ["Ga", 0.1667, 0.3333, 0.1094], ["Ga", 0.3333, 0.6667, 0.1094], ["Ga", 0.3333, 0.1667, 0.1094], ["Ga", 0.5, 0.5, 0.1094], ["Ga", 0.6667, 0.8333, 0.1094], ["Ga", 0.5, 0.0, 0.1094], ["Ga", 0.6667, 0.3333, 0.1094], ["Ga", 0.8333, 0.6667, 0.1094], ["Ga", 0.8333, 0.1667, 0.1094], ["N", 0.1667, 0.6667, 0.1229], ["N", 0.3333, 1.0, 0.1229], ["N", 0.1667, 0.1667, 0.1229], ["N", 0.3333, 0.5, 0.1229], ["N", 0.5, 0.8333, 0.1229], ["N", 0.5, 0.3333, 0.1229], ["N", 0.6667, 0.6667, 0.1229], ["N", 0.8333, 1.0, 0.1229], ["N", 0.6667, 0.1667, 0.1229], ["N", 0.8333, 0.5, 0.1229], ["N", 0.0, 0.8333, 0.1229], ["N", 1.0, 0.3333, 0.1229], ["Ga", 0.1667, 0.6667, 0.1641], ["Ga", 0.3333, 1.0, 0.1641], ["Ga", 0.1667, 0.1667, 0.1641], ["Ga", 0.3333, 0.5, 0.1641], ["Ga", 0.5, 0.8333, 0.1641], ["Ga", 0.5, 0.3333, 0.1641], ["Ga", 0.6667, 0.6667, 0.1641], ["Ga", 0.8333, 1.0, 0.1641], ["Ga", 0.6667, 0.1667, 0.1641], ["Ga", 0.8333, 0.5, 0.1641], ["Ga", 0.0, 0.8333, 0.1641], ["Ga", 1.0, 0.3333, 0.1641], ["N", 0.0, 0.5, 0.1776], ["N", 0.1667, 0.8333, 0.1776], ["N", 0.0, 0.0, 0.1776], ["N", 0.1667, 0.3333, 0.1776], ["N", 0.3333, 0.6667, 0.1776], ["N", 0.3333, 0.1667, 0.1776], ["N", 0.5, 0.5, 0.1776], ["N", 0.6667, 0.8333, 0.1776], ["N", 0.5, 0.0, 0.1776], ["N", 0.6667, 0.3333, 0.1776], ["N", 0.8333, 0.6667, 0.1776], ["N", 0.8333, 0.1667, 0.1776], ["Ga", 0.0, 0.5, 0.2189], ["Ga", 0.1667, 0.8333, 0.2189], ["Ga", 0.0, 0.0, 0.2189], ["Ga", 0.1667, 0.3333, 0.2189], ["Ga", 0.3333, 0.6667, 0.2189], ["Ga", 0.3333, 0.1667, 0.2189], ["Ga", 0.5, 0.5, 0.2189], ["Ga", 0.6667, 0.8333, 0.2189], ["Ga", 0.5, 0.0, 0.2189], ["Ga", 0.6667, 0.3333, 0.2189], ["Ga", 0.8333, 0.6667, 0.2189], ["Ga", 0.8333, 0.1667, 0.2189], ["N", 0.1667, 0.6667, 0.2323], ["N", 0.3333, 1.0, 0.2323], ["N", 0.1667, 0.1667, 0.2323], ["N", 0.3333, 0.5, 0.2323], ["N", 0.5, 0.8333, 0.2323], ["N", 0.5, 0.3333, 0.2323], ["N", 0.6667, 0.6667, 0.2323], ["N", 0.8333, 1.0, 0.2323], ["N", 0.6667, 0.1667, 0.2323], ["N", 0.8333, 0.5, 0.2323], ["N", 0.0, 0.8333, 0.2323], ["N", 1.0, 0.3333, 0.2323], ["H", 0.3333, 1.0, 0.2538], ["H", 0.1667, 0.1667, 0.2538], ["H", 0.3333, 0.5, 0.2538], ["H", 0.5, 0.8333, 0.2538], ["H", 0.6667, 0.6667, 0.2538], ["H", 0.6667, 0.1667, 0.2538], ["H", 0.8333, 0.5, 0.2538], ["H", 0.0, 0.8333, 0.2538], ["H", 1.0, 0.3333, 0.2538], ["Al", 0.6154, 0.2881, 0.6664], ["O", 0.5591, 0.5678, 0.7249], ["Al", 0.0111, 0.3839, 0.7859], ["O", 0.7507, 0.9219, 0.8109], ["O", 0.9585, 0.6645, 0.6735], ["Y", 0.6447, 0.9793, 0.6561], ["O", 0.1374, 0.1704, 0.7197], ["Y", 0.0501, 0.004, 0.8849], ["O", 0.7592, 0.5144, 0.8633], ["O", 0.2964, 0.1464, 0.9619], ["O", 0.6706, 0.3476, 0.9613], ["Y", 0.3603, 0.3493, 0.7134], ["O", 0.8662, 0.9676, 0.8625], ["O", 0.0187, 0.0535, 0.9664], ["O", 0.0908, 0.5366, 0.7665], ["Al", 0.2148, 0.2522, 0.7848], ["O", 0.4148, 0.3868, 0.8672], ["O", 0.5611, 0.88, 0.6966], ["O", 0.5181, 0.5224, 0.6311], ["O", 0.549, 0.2224, 0.8404], ["O", 0.4799, 0.0867, 0.8933], ["O", 0.5668, 0.1165, 0.6739], ["Y", 0.1549, 0.4795, 0.6606], ["O", 0.778, 0.2749, 0.9162], ["Al", 0.6889, 0.2014, 0.9475], ["O", 0.4996, 0.4945, 0.9634], ["O", 0.3384, 0.2997, 0.8142], ["O", 0.1581, 0.8351, 0.6299], ["Y", 0.6162, 0.5753, 0.8768], ["O", 0.3333, 0.3659, 0.76], ["Al", 0.8568, 0.5204, 0.6492], ["Y", 0.9001, 0.5989, 0.8279], ["Al", 0.2757, 0.346, 0.8444], ["O", 0.1277, 0.195, 0.8561], ["O", 0.2887, 0.6435, 0.6284], ["O", 0.6061, 0.9471, 0.7625], ["Al", 0.5564, 0.243, 0.7471], ["O", 0.9993, 0.834, 0.8235], ["O", 0.7771, 0.4155, 0.6826], ["Al", 0.3737, 0.3278, 0.9021], ["O", 0.1356, 0.0659, 0.7819], ["O", 0.4979, 0.3419, 0.6775], ["O", 0.1708, 0.8819, 0.8944], ["O", 0.3238, 0.6357, 0.9609], ["Al", 0.9778, 0.1403, 0.6406], ["Y", 0.8753, 0.3842, 0.7237], ["O", 0.9913, 0.3453, 0.8714], ["O", 0.7971, 0.6387, 0.9615], ["O", 0.7375, 0.7315, 0.6776], ["O", 0.8378, 0.0584, 0.728], ["O", 0.4567, 0.807, 0.817], ["O", 0.8658, 0.2673, 0.7655], ["O", 0.1123, 0.3074, 0.63], ["O", 0.8527, 0.7939, 0.7385], ["O", 0.3291, 0.4479, 0.915], ["Al", 0.1637, 0.1801, 0.9456], ["O", 0.9857, 0.4972, 0.6319], ["O", 0.8951, 0.9068, 0.9205], ["O", 0.2353, 0.7224, 0.6763], ["O", 0.6808, 0.4189, 0.7394], ["Y", 0.9293, 0.1696, 0.8402], ["O", 0.0173, 0.1758, 0.9229], ["O", 0.7587, 0.5993, 0.797], ["Al", 0.1119, 0.7409, 0.697], ["Y", 0.156, 0.996, 0.7356], ["Y", 0.8519, 0.8122, 0.785], ["Y", 0.335, 0.0189, 0.928], ["Y", 0.6572, 0.289, 0.8804], ["O", 0.5213, 0.2645, 0.7817], ["O", 0.9406, 0.0656, 0.674], ["Al", 0.5875, 0.8445, 0.7917], ["O", 0.3155, 0.0225, 0.8177], ["Y", 0.7735, 0.6028, 0.7091], ["O", 0.8151, 0.151, 0.9609], ["O", 0.2084, 0.8192, 0.9597], ["O", 0.1279, 0.91, 0.6935], ["O", 0.0955, 0.8131, 0.7742], ["O", 0.0814, 0.6342, 0.8561], ["O", 0.3491, 0.7805, 0.8699], ["O", 0.2411, 0.8176, 0.7293], ["O", 0.0001, 0.0093, 0.6249], ["O", 0.6651, 0.6276, 0.9195], ["O", 0.1494, 0.6156, 0.9124], ["Al", 0.0851, 0.4833, 0.8482], ["O", 0.9666, 0.425, 0.8193], ["Al", 0.1148, 0.6925, 0.753], ["Y", 0.4599, 0.9955, 0.8501], ["O", 0.646, 0.164, 0.7322], ["Al", 0.7811, 0.7633, 0.9402], ["Al", 0.9849, 0.1601, 0.7059], ["O", 0.5247, 0.0564, 0.958], ["Al", 0.745, 0.1044, 0.7509], ["O", 0.3918, 0.1473, 0.7295], ["Al", 0.6698, 0.6757, 0.6437], ["Al", 0.1765, 0.654, 0.9481], ["Al", 0.4005, 0.3681, 0.6508], ["Al", 0.35, 0.4959, 0.9495], ["O", 0.815, 0.6556, 0.6299], ["O", 0.0065, 0.3307, 0.6982], ["O", 0.8221, 0.1349, 0.6293], ["O", 0.3038, 0.4146, 0.674], ["Al", 0.1489, 0.9352, 0.8027], ["O", 0.5465, 0.3679, 0.9123], ["O", 0.6903, 0.3643, 0.6326], ["Y", 0.0042, 0.3652, 0.9177], ["O", 0.2036, 0.3422, 0.9636], ["Y", 0.4498, 0.9824, 0.7098], ["Y", 0.5648, 0.4992, 0.7695], ["Y", 0.9901, 0.8685, 0.658], ["Al", 0.4362, 0.2069, 0.8135], ["Al", 0.2838, 0.7918, 0.6419], ["O", 0.6819, 0.0506, 0.8517], ["O", 0.7326, 0.867, 0.9611], ["Al", 0.7017, 0.9018, 0.8475], ["O", 0.6646, 0.8185, 0.6288], ["O", 0.2424, 0.159, 0.9122], ["Al", 0.8809, 0.0349, 0.9441], ["O", 0.6105, 0.7183, 0.7741], ["O", 0.4532, 0.9286, 0.6303], ["O", 0.3351, 0.2259, 0.6288], ["O", 0.0291, 0.5012, 0.9608], ["O", 0.2625, 0.5094, 0.8432], ["Al", 0.6349, 0.48, 0.9432], ["Y", 0.6584, 0.8037, 0.7261], ["Al", 0.4002, 0.6926, 0.8462], ["O", 0.5713, 0.7272, 0.8565], ["O", 0.9904, 0.6185, 0.7243], ["O", 0.0857, 0.2849, 0.7995], ["Al", 0.183, 0.7349, 0.8844]]}, "definitions": "The barrier for holes is the channel's valence edge less the insulator's, and that for electrons is the insulator's conduction edge less the channel's. By our own rule, the glass's valence edge passes over one filled level for every 20 anions, which in oxides usually puts it 0.2 to 0.7 eV under the highest, and with nitrogen can put it further. Its conduction edge passes over up to as many empty levels that are spread over fewer than ten atoms.", "run_times": ["r²SCAN and HSE06 on the channel's crystal (4 atoms): 11 s on 16 vCPUs (Intel Xeon).", "melt, quench and vibrations of the glass with PET-MAD, 6 runs (110 atoms): 780 to 2,327 s each on 4 vCPUs (AMD EPYC, Intel Xeon).", "r²SCAN relaxation of the glass in the DFT code, 6 runs (110 atoms): 88 to 298 s each on 16 vCPUs (AMD EPYC, Intel Xeon).", "levels of the glass in the DFT code, once with HSE06 and twice with dielectric-dependent PBE0, 6 runs (110 atoms): 151 to 569 s each on 16 vCPUs (AMD EPYC).", "melt and quench of the insulator on the channel with PET-MAD, 10 runs (297 atoms): 624 to 1,749 s each on 16 vCPUs (AMD EPYC, Intel Xeon).", "r²SCAN relaxation of the stack in the DFT code, 10 runs (387 atoms): 371 to 1,001 s each on 16 vCPUs (AMD EPYC, Intel Xeon)."]}